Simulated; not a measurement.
{"formula": "ScNbO4", "space_group": "C2/c", "property": "band gap", "method": {"name": "HSE06, without phonons or spin–orbit coupling, but for the values that name the coupling", "program": "dft"}, "notes": ["HSE06's band edges were sought on its k-mesh, at points where the ground state's bands lie at or near their edges, and where its own levels pointed to a narrower gap. So a place that symmetry doesn't fix is usually taken from those bands, and is only rough.", "Coordinates of k are in the reciprocal axes of the conventional cell."], "structure": {"cell": {"a": 6.861, "b": 10.555, "c": 4.954, "beta": 132.81}, "sites": [["Sc", "4e", 0, 0.1283, 0.25], ["Nb", "4e", 0, 0.6125, 0.25], ["O", "8f", 0.1824, 0.2865, 0.6753], ["O", "8f", 0.2463, 0.0332, 0.7766]], "relaxed_in": "r²SCAN", "starting_structure": "a calculated one from the Open Quantum Materials Database"}, "values": {"band_gap_eV": 4.92, "gap_type": "indirect", "valence_top_at": "Γ", "conduction_bottom_at": "near k = (0.09, 0.01, 0.42)", "least_direct_gap_eV": 5.06, "least_direct_gap_at": "zone-boundary point k = (0, 1, 0)", "band_gap_with_spin_orbit_eV": 4.92}, "measured": ["Measured on ScNbO4 (monoclinic wolframite-type, P2/c): band gap 4.8 eV (powder, UV-vis diffuse reflectance).", "Measured on ScNbO4 (P2/c): optical gap 4.8 eV (from a fit with excitons, not a Tauc plot, at room temperature, by diffuse reflectance, on a powder)."], "ground_state": {"method": "r²SCAN", "program": "dft", "energy_above_hull_meV_per_atom": 29, "band_gap_eV": 3.8, "magnetic_order": "none"}, "notes_on_the_results": {"notes": ["Spin–orbit coupling doesn't change the gap in r²SCAN on this structure, and so is taken not to change HSE06's.", "The remaining notes are on the crystal's structure and ground state.", "The crystal lies 29 meV per atom above another structure of this formula, one from the Materials Project in space group P2/c."], "on_the_method": {"known_error": "In our tests on 35 oxides of early transition metals to which it gave over 4 eV, HSE06's gap was always wider than the measured one, mostly an edge of absorption, by 1.0 eV on average."}}, "run_times": {"this_property": ["HSE06 single point with band energies (12 atoms, 45 k-points, bands at 8 k-points): 21 s on 16 vCPUs (AMD EPYC).", "r²SCAN+SOC single point with band energies (12 atoms, 75 k-points, with a search for the band edges over many further k-points): 16 s on 16 vCPUs (AMD EPYC).", "Together these used 9.9 vCPU-minutes.", "Of these, the runs added for a study of the band edges with spin–orbit coupling (methods run: r²SCAN+SOC) used 4.3 vCPU-minutes.", "A calculation may also rest on runs that weren't added for it."]}}